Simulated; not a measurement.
{"formula": "Hf2NiRuSb2", "space_group": "I-42d", "property": "surface energy and band edges", "of": {"face": "(1 0 1)", "terminations": ["Ni, with HfSb at 0.69 Å and Ni at 1.38 Å beneath it as cut", "HfSb, with Ru at 0.71 Å, HfSb at 1.40 Å and Ru at 2.09 Å beneath it as cut"]}, "method": {"name": "r²SCAN on a slab, with HSE06 for the band edges that are marked so", "program": "dft", "known_error": "In our tests on ten faces, ionisation energies were on average 0.4 eV off in HSE06 and 0.8 in r²SCAN, and up to 1.1 and 1.7 too low (MgO), and seven faces' affinities 0.3 and 0.4 eV off on average, and up to 0.9 and 1.2; the surface energy is untested."}, "notes": ["The slab has no spin, so any moment that Ni would take up at the face is left out.", "The band edges given are the crystal's own.", "The surface stress is rough: in our test on one face of a metal, it went from 0.8 to 1.9 N/m with the mesh and the thickness.", "The slab's two sides differ, so its energy and stress are their means, and any pair of numbers is in the order of the terminations.", "The slab is bare and stoichiometric. A learned potential (PET-OMat) chose its cut and starting positions, from which r²SCAN relaxed it, with its middle held. A reconstruction may have been missed.", "The values leave out spin–orbit coupling."], "caution": "Some of these results are doubtful; see the notes after them.", "structure": {"cell": {"a": 6.184, "c": 12.343}, "sites": [["Hf", "8d", 0.2479, 0.25, 0.125], ["Ni", "4a", 0, 0, 0], ["Ru", "4b", 0, 0, 0.5], ["Sb", "8d", 0.7551, 0.25, 0.125]], "relaxed_in": "r²SCAN", "starting_structure": "a calculated one from the Open Quantum Materials Database", "slab": {"atoms": 36, "thickness_A": 16.6, "surface_cell": {"a": 6.18, "b": 7.56, "gamma": 114.1}}}, "values": {"mean_surface_energy_J_per_m2": 1.94, "ionisation_energy_eV": [4.03, 4.24], "electron_affinity_eV": [3.46, 3.66], "ionisation_energy_hse06_eV": [3.99, 4.49], "electron_affinity_hse06_eV": [3.23, 3.72], "work_function_eV": [3.97, 4.18], "mean_tensile_surface_stress_averaged_over_directions_N_per_m": 1.4, "outer_atoms_move_out_from_slab_middle_A": [{"Ni": -0.27}, {"Hf": -0.19, "Sb": 0.14}]}, "ground_state": {"method": "r²SCAN", "program": "dft", "energy_above_hull_meV_per_atom": 0, "magnetic_order": "none"}, "notes_on_the_results": {"notes": ["The slab has no gap, because its faces have states of their own or charge passes between them. Moments or a larger reconstruction could open a gap and lower the energy.", "The band edges in HSE06 rest on its gap for the crystal, of 0.76 eV. In our tests on eight semiconductors of Ru or Ir, HSE06's gaps were 0.3 eV wider than measured on average, and r²SCAN's were the nearer in six.", "HSE06 was run on a mesh that is coarse for a slab with no gap, so its band edges are less sure.", "The cut breaks 14.1 Hf–Sb (3.05 to 3.09 Å), 7.0 Hf–Ni (2.67 Å), 7.0 Ni–Sb (2.66 Å), 2.3 Hf–Ru (2.68 Å) and 2.3 Ru–Sb (2.69 Å) bonds per nm², for the two new faces together.", "Another cut of this face gives 1.95 J/m².", "Another cut of this face, which the learned potential puts about as low or lower, wasn't calculated to the end or failed a check.", "The remaining notes are on the crystal's structure and ground state.", "Without spin–orbit coupling, a narrow gap in r²SCAN of a compound of Sb, Te, Hg or Tl can be too wide as well as too narrow."]}, "run_times": {"this_property": ["The learned potential PET-OMat, first guess at the structure, which DFT may not use (12 atoms): 10 s on 4 vCPUs (AMD EPYC).", "The learned potential PET-OMat, screening and relaxations of candidate slabs, 4 runs (at most 128 atoms): from 28 s (1 face) to 3.4 min (12 faces) on 16 vCPUs, summing to 5.8 min.", "r²SCAN relaxation in a fixed cell, 14 runs (cell with vacuum): from 49 s (24 atoms, 16 k-points, 6 steps) to 6.9 min (36 atoms, 36 k-points, 7 steps) on 16 vCPUs (Intel Xeon), summing to 33 min.", "r²SCAN single point, 24 runs: from 16 s (24 atoms, 12 k-points, cell with vacuum) to 9.9 min (36 atoms, 72 k-points, cell with vacuum) on 16 vCPUs, summing to 61 min.", "r²SCAN single point, 5 runs: from 23 s (12 atoms, 128 k-points) to 83 s (12 atoms, 140 k-points) on 4 vCPUs (Intel Xeon), summing to 4.8 min.", "r²SCAN single point with band energies, 2 runs (cell with vacuum): 8.3 min (60 atoms, 16 k-points, bands at 20 k-points) and 12 min (72 atoms, 36 k-points, bands at 14 k-points) on 16 vCPUs (Intel Xeon).", "r²SCAN single point with band energies (12 atoms, 75 k-points, bands at 1 k-point): 18 s on 4 vCPUs (Intel Xeon).", "HSE06 single point with band energies (12 atoms, 75 k-points, bands at 3 k-points): 34 s on 16 vCPUs (AMD EPYC).", "HSE06 single point, 5 runs (cell with vacuum): from 2.8 min (24 atoms, 12 k-points) to 17 min (48 atoms, 8 k-points) on 16 vCPUs (Intel Xeon), summing to 32 min.", "Together these used 41 vCPU-hours.", "These runs were for 6 cuts of its faces together."]}}